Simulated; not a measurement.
{"formula": "Rb2C2O4", "space_group": "P2_1/c", "property": "Bader charges", "method": {"name": "r²SCAN, with Bader's analysis of the density", "program": "our DFT code", "known_error": "In our tests on over 100 crystals, our DFT code's and VASP's mean charges of an element differed by 0.01 e in the median, and by about 0.3 e at most, in perchlorates, where our DFT code's match a calculation with all the electrons."}, "notes": ["A Bader charge is not an oxidation state: in a salt it's usually smaller, and in an alloy it also counts how the atoms share the space.", "Our own script averages the atoms' charges, and gives any maximum of the density on a bond between two like atoms of a non-metal or metalloid to those atoms.", "The remaining notes are on the crystal's structure and ground state.", "The gap in r²SCAN is typically 20 to 30% too narrow, by our tests."], "values": {"mean_charges_e": {"Rb": 0.89, "C": 1.71, "O": -1.3}, "mean_basin_volumes_Å3": {"Rb": 26.0, "C": 4.7, "O": 18.1}}, "structure": {"cell": {"a": 6.292, "b": 10.405, "c": 8.268, "beta": 98.48}, "sites": [["Rb", "4e", 0.2137, 0.2026, 0.0214], ["Rb", "4e", 0.2675, 0.5844, 0.1642], ["C", "4e", 0.1889, 0.5561, 0.775], ["C", "4e", 0.333, 0.6089, 0.6572], ["O", "4e", 0.0395, 0.6282, 0.8061], ["O", "4e", 0.2328, 0.054, 0.3354], ["O", "4e", 0.2666, 0.6015, 0.5065], ["O", "4e", 0.493, 0.1588, 0.7766]], "relaxed_in": "r²SCAN", "starting_structure": "a calculated one from the Materials Project"}, "ground_state": {"method": "r²SCAN", "program": "our DFT code", "energy_above_hull_meV_per_atom": 31, "magnetic_order": "none"}, "run_times": {"this_property": ["Our DFT code, r²SCAN single point with Bader charges (32 atoms, 72 k-points): 19 s on 16 vCPUs (AMD EPYC)."]}}